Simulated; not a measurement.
{"formula": "RbNa2AgF8", "space_group": "P-1", "property": "electric field gradients and quadrupole couplings", "method": {"name": "r²SCAN", "program": "dft", "known_error": "In our tests on 74 crystals, none a known magnet or with a U, 83 quadrupole couplings lay typically 10% from the measured ones, but small ones can be far off, and in four salts with nearly degenerate d orbitals Fe's Mössbauer splittings were mostly 1.6 to 3 times too large."}, "notes": ["The gradients are for atoms at rest. Vzz is the tensor's principal value of largest size. A coupling is the size of eQVzz/h, for the isotope's tabulated quadrupole moment Q (Stone, IAEA, INDC(NDS)-0833, 2021). A site's number counts its element's sites in the structure's order.", "The gradients are those of the magnetic state, whose order, uneven filling of the orbitals or slight distortion can give a site a gradient or an asymmetry that the structure's symmetry forbids. Where it makes a site's atoms differ, the largest is given. An NQR line leaves out the hyperfine field of that order, which would split it.", "The remaining notes are on the crystal's structure and ground state.", "r²SCAN can choose the wrong magnetic order, or give one to a crystal that really has none."], "caution": "Some of these results are doubtful; see the notes after them.", "structure": {"cell": {"a": 4.961, "b": 4.856, "c": 7.731, "alpha": 95.36, "beta": 95.66, "gamma": 91.69}, "sites": [["Rb", "1a", 0, 0, 0], ["Na", "2i", 0.4662, 0.4772, 0.723], ["Ag", "1b", 0, 0, 0.5], ["F", "2i", 0.1553, 0.7821, 0.3178], ["F", "2i", 0.2345, 0.3095, 0.4653], ["F", "2i", 0.3038, 0.4972, 0.9988], ["F", "2i", 0.2906, 0.9086, 0.7029]], "relaxed_in": "r²SCAN", "starting_structure": "a calculated one from the Alexandria database"}, "values": {"sites": {"Rb": {"Vzz_1e21_V_per_m2": 5.61, "asymmetry": 0.94, "isotope": "87Rb", "quadrupole_coupling_size_MHz": 18.1, "highest_NQR_line_MHz": 10.3}, "Na": {"Vzz_1e21_V_per_m2": 0.98, "asymmetry": 0.34, "Vzz_axis": "at 67° to its shortest bond (to F)", "isotope": "23Na", "quadrupole_coupling_size_MHz": 2.47, "highest_NQR_line_MHz": 1.26}, "Ag": {"Vzz_1e21_V_per_m2": -17.9, "asymmetry": 0.1}, "F1": {"Vzz_1e21_V_per_m2": 24.6, "asymmetry": 0.05}, "F2": {"Vzz_1e21_V_per_m2": 23.9, "asymmetry": 0.12}, "F3": {"Vzz_1e21_V_per_m2": 25.3, "asymmetry": 0.07}, "F4": {"Vzz_1e21_V_per_m2": 16.6, "asymmetry": 0.14}}}, "ground_state": {"method": "r²SCAN", "program": "dft", "energy_above_hull_meV_per_atom": 52, "magnetic_order": "antiferromagnetic"}, "notes_on_the_results": {"notes": ["Where the asymmetry is near 1, Vzz's sign and axis say little.", "The remaining notes are on the crystal's structure and ground state.", "Started from a learned potential's guess instead, DFT relaxes the crystal into another form, with space group P-1 and 14.66 Å³ per atom, which is 10 meV per atom lower, and which the energy above the hull doesn't count.", "Without a U, the gap in r²SCAN of a compound with moments on an open d shell can be several times too narrow."]}, "run_times": {"this_property": ["r²SCAN single point with electric field gradients (24 atoms, 128 k-points, spin-polarised): 2.1 min on 16 vCPUs (Intel Xeon)."]}}